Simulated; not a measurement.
{"material": "amorphous SiO₂/largely crystalline HfO₂ with an oxide layer of 75% Zr and 25% Nd", "family": "dipole layers between amorphous silica and largely crystalline hafnia", "design": {"dopant": "Zr", "codopant": "Nd", "share": 25}, "added_cations_1e14_per_cm2": {"Nd": 1.81, "Zr": 5.44}, "method": "Learned potentials made this structure. NEP89 quenched the two films, and PET-MAD relaxed them, and then, with every mass set to 25 u, melted the middle of the stack at 5000 K, held it at 3200 K for 4.5 ps, cooled it to 1400 K in 9 ps and then to 100 K, and relaxed it. r²SCAN in our DFT code at 500 eV (PAW, Γ point, dipole correction) then relaxed it for up to 12 steps, towards 0.12 eV/Å. Atoms tagged 0 stayed where the potentials put them, and those tagged 2 moved as one body. The undoped stacks' and crystalline oxides' values were calculated beforehand in our DFT code, with the same PAW files. A threshold shift is the vacuum step of a blank, which is the same stack with a layer of HfO₂, less this stack's. The learned potential is poor for open 4f shells, so it melted La in place of Nd, and only the DFT relaxation tells the two apart. There Nd is trivalent, with its 4f electrons held in the core, so their levels are left out of the gap.", "check_against_measurements": "This method missed its check: for six elements, differences between mean shifts were 0.32 V off, where 0.25 was allowed and predicting no change gives 0.44. That supports a large change's direction, and not its size. The other quantities are unchecked. No measured shift was compared for Nd. No measured shift was compared for Zr.", "limits": "There is no silicon channel, gate metal or fixed charge, and the layer was put at the interface by hand. The potentials have no explicit long-range electrostatics. PET-MAD's energies favour large dipoles more than r²SCAN's do, so it probably exaggerates differences between layers. The slab's free faces can set its gap. The melt's height is fixed by an assumed volume for each oxide, which the added thickness mostly repeats.", "note": "This is one small glass. Its step scatters from glass to glass by 0.6 to 1.2 V, depending on the layer, so only the mean of many is a prediction. A state's shares are as our DFT code divides it among the atoms, and another division would give other shares.", "caution": "Some of these results are doubtful; see the notes after them.", "zero_of_the_shifts": "The blank only adds HfO₂ to HfO₂, which should shift nothing, yet its vacuum step lies 0.26 ± 0.05 V from that of the stack with no layer, for an unknown cause. So the zero of these shifts is unsure by about that much, and those from the blank were mostly more negative than the measured ones. This layer's mean shift is negative from the blank and positive from the stack with no layer, so the calculation doesn't show which way it moves a threshold.", "threshold_shift_of_all_cells_V": {"mean": -0.208, "standard_error": 0.073, "cells": 128, "mean_from_the_stack_with_no_layer": 0.056}, "r2SCAN": {"vacuum_step_hafnia_less_silica_eV": 0.357, "slab_gap_eV": 3.663, "highest_filled_state_shares": {"O": 0.95, "Si": 0.0, "Hf": 0.04, "Zr": 0.01, "Nd": 0.0}, "lowest_empty_state_shares": {"O": 0.67, "Si": 0.31, "Hf": 0.0, "Zr": 0.01, "Nd": 0.01}, "threshold_shift_V": -1.502, "largest_force_left_eV_per_angstrom": 0.098, "dopants": {"Nd": {"effective_coordination_number": 6.83, "oxygen_bond_angstrom": 2.457, "share_of_its_oxygens_on_Si": 0.4, "share_of_its_oxygens_on_Hf": 0.67}, "Zr": {"effective_coordination_number": 5.44, "oxygen_bond_angstrom": 2.081, "share_of_its_oxygens_on_Si": 0.31, "share_of_its_oxygens_on_Hf": 0.72}}, "Si_O_Si_bridges": 40, "oxygens_on_one_Si": 15, "O_O_bonds": 0}, "structure_from_the_learned_potentials": {"cell_angstrom": [10.5, 10.5, 29.0], "elements": "O O O O O O O O O Si O O Si Si O Si Si Si O O O O O O O Si O O O O O Si O O O O O O O O O O Si Si Si O Si O O O Si O O O Si Si O O Si Si Si O Si O Si Si O O Si O Si Si O Hf O O Hf Hf Hf O O Hf Hf O O O O Hf O O O O Hf Hf Hf Hf Hf O O O O Hf Hf O O O Hf O Hf O O O Hf Hf O O Hf O O Hf O Hf O O O Hf Hf O O O O O O Hf O O O O O O O O O O O O O O O O Zr Zr O O Zr O Nd Nd Zr O Zr O O O Zr O O", "tags": "01101110110101000101001000100111001000011100110111111101000100000100111121112212122111121122111111222112222212221121222222121221111122122212111111111111111111111111111", "positions_angstrom": [[2.528, 2.356, 7.663], [2.553, 8.225, 10.661], [8.234, 10.181, 10.44], [9.384, 2.866, 5.39], [2.283, 2.125, 12.424], [4.381, 6.527, 12.421], [3.502, 5.961, 15.885], [5.701, 1.542, 8.048], [3.956, 2.393, 10.181], [2.832, 7.032, 9.653], [9.777, 0.232, 5.66], [2.723, 5.673, 10.533], [1.121, 2.605, 8.437], [0.317, 9.161, 13.861], [4.651, 5.591, 5.12], [5.046, 5.304, 8.275], [5.757, 1.38, 6.436], [9.484, 9.431, 9.718], [10.267, 6.33, 7.476], [8.987, 2.378, 15.372], [6.161, 8.542, 7.778], [0.676, 4.146, 8.28], [6.828, 0.921, 14.771], [8.3, 8.687, 6.108], [2.06, 7.514, 8.261], [2.782, 2.344, 6.044], [2.829, 0.2, 10.772], [6.246, 7.569, 5.335], [6.214, 5.723, 7.243], [9.369, 7.853, 10.065], [1.488, 5.91, 12.823], [8.461, 6.575, 10.442], [2.756, 3.814, 5.356], [6.211, 10.37, 5.961], [5.777, 9.317, 10.192], [10.495, 1.789, 7.596], [9.468, 9.701, 8.114], [2.093, 6.323, 5.951], [4.251, 1.66, 5.822], [6.968, 6.917, 9.82], [1.329, 2.237, 9.976], [7.401, 1.04, 17.346], [6.706, 8.83, 6.281], [8.045, 3.649, 5.977], [1.76, 9.565, 11.142], [7.085, 2.814, 20.101], [3.29, 5.213, 5.939], [4.555, 1.467, 14.176], [0.419, 9.87, 10.283], [4.564, 6.866, 9.1], [2.613, 1.796, 10.902], [5.57, 4.054, 9.164], [6.307, 0.15, 12.375], [8.341, 6.153, 11.973], [1.117, 7.121, 6.99], [6.701, 0.069, 10.818], [1.428, 1.684, 5.396], [7.371, 4.934, 5.148], [9.78, 4.975, 8.242], [3.026, 5.678, 12.273], [6.162, 5.963, 5.638], [6.855, 2.518, 6.0], [9.676, 9.382, 6.544], [8.59, 4.231, 7.417], [10.389, 1.69, 5.964], [5.931, 8.013, 9.27], [3.717, 4.89, 7.469], [0.492, 8.458, 6.298], [6.005, 1.402, 13.403], [9.149, 5.314, 9.675], [5.374, 2.401, 9.413], [8.152, 3.756, 15.291], [3.552, 9.182, 23.88], [5.112, 7.017, 16.429], [0.031, 5.835, 20.224], [10.184, 0.753, 17.019], [1.803, 2.781, 23.449], [1.803, 8.03, 23.447], [8.672, 6.854, 16.49], [7.055, 6.741, 23.816], [9.869, 7.928, 17.721], [3.552, 5.366, 22.349], [5.303, 8.029, 23.448], [1.368, 2.941, 18.364], [3.673, 0.336, 20.203], [10.345, 6.318, 15.402], [6.858, 5.436, 20.246], [0.056, 0.116, 22.348], [1.704, 5.896, 17.935], [6.803, 6.621, 15.435], [0.051, 3.932, 23.873], [5.302, 9.496, 22.06], [2.045, 1.642, 19.766], [5.327, 1.782, 19.717], [5.419, 6.938, 19.755], [9.091, 7.293, 19.798], [5.61, 1.906, 16.296], [0.272, 8.431, 20.103], [0.054, 6.742, 23.816], [3.554, 1.492, 23.822], [1.804, 4.245, 22.058], [8.583, 0.329, 15.705], [0.261, 9.702, 18.446], [8.805, 9.5, 22.056], [1.805, 1.519, 21.868], [8.806, 6.771, 21.862], [8.803, 2.779, 23.442], [0.054, 9.183, 23.873], [8.638, 1.442, 19.752], [7.05, 3.93, 23.869], [5.3, 1.517, 21.862], [7.054, 1.49, 23.813], [7.372, 4.262, 18.647], [1.817, 6.895, 19.73], [5.303, 6.768, 21.864], [7.872, 8.996, 16.468], [5.301, 2.78, 23.443], [8.802, 4.248, 22.054], [8.808, 1.52, 21.86], [0.052, 5.365, 22.347], [1.806, 6.767, 21.864], [7.053, 0.114, 22.347], [0.132, 0.765, 20.11], [3.553, 3.933, 23.875], [3.651, 2.871, 19.801], [7.052, 5.365, 22.347], [3.553, 0.115, 22.353], [8.834, 10.002, 18.992], [5.749, 3.11, 18.01], [1.821, 8.346, 18.083], [7.16, 8.104, 19.85], [3.512, 5.659, 20.169], [1.806, 9.494, 22.056], [8.804, 8.032, 23.444], [6.832, 0.328, 20.141], [3.553, 6.74, 23.819], [0.053, 1.491, 23.819], [5.3, 4.246, 22.053], [9.086, 3.029, 18.6], [7.054, 9.181, 23.873], [6.325, 2.844, 12.779], [9.897, 7.951, 13.255], [5.049, 0.493, 17.93], [3.64, 8.469, 16.403], [5.477, 8.308, 18.033], [8.236, 6.166, 18.304], [6.453, 1.588, 10.299], [5.403, 5.786, 18.008], [3.538, 4.341, 13.133], [1.119, 8.686, 15.17], [3.594, 9.466, 18.32], [2.868, 2.804, 14.251], [2.024, 0.304, 18.261], [3.816, 2.775, 16.144], [10.056, 6.032, 13.41], [1.409, 9.53, 12.699], [6.142, 5.072, 13.234], [3.396, 4.299, 17.919], [1.876, 7.218, 16.33], [1.239, 3.17, 15.37], [6.968, 9.69, 18.28], [8.643, 4.551, 16.62], [3.655, 8.126, 19.815], [8.544, 4.65, 14.0], [10.492, 2.776, 16.923], [6.536, 3.571, 15.398], [9.795, 10.342, 14.22]]}, "structure_after_r2SCAN": {"cell_angstrom": [10.5, 10.5, 29.0], "elements": "O O O O O O O O O Si O O Si Si O Si Si Si O O O O O O O Si O O O O O Si O O O O O O O O O O Si Si Si O Si O O O Si O O O Si Si O O Si Si Si O Si O Si Si O O Si O Si Si O Hf O O Hf Hf Hf O O Hf Hf O O O O Hf O O O O Hf Hf Hf Hf Hf O O O O Hf Hf O O O Hf O Hf O O O Hf Hf O O Hf O O Hf O Hf O O O Hf Hf O O O O O O Hf O O O O O O O O O O O O O O O O Zr Zr O O Zr O Nd Nd Zr O Zr O O O Zr O O", "tags": "01101110110101000101001000100111001000011100110111111101000100000100111121112212122111121122111111222112222212221121222222121221111122122212111111111111111111111111111", "positions_angstrom": [[2.528, 2.356, 7.663], [2.707, 8.266, 10.599], [8.346, 10.198, 10.451], [9.384, 2.866, 5.39], [2.437, 2.144, 12.374], [4.636, 6.582, 12.183], [3.811, 6.168, 15.606], [5.701, 1.542, 8.048], [4.025, 2.477, 10.149], [2.897, 7.048, 9.607], [9.777, 0.232, 5.66], [2.835, 5.671, 10.439], [1.121, 2.605, 8.437], [0.497, 9.316, 13.675], [4.651, 5.591, 5.12], [5.046, 5.304, 8.275], [5.757, 1.38, 6.436], [9.563, 9.43, 9.708], [10.267, 6.33, 7.476], [9.247, 2.573, 15.171], [6.161, 8.542, 7.778], [0.676, 4.146, 8.28], [7.082, 1.131, 14.65], [8.3, 8.687, 6.108], [2.06, 7.514, 8.261], [2.782, 2.344, 6.044], [2.932, 0.264, 10.555], [6.246, 7.569, 5.335], [6.214, 5.723, 7.243], [9.441, 7.844, 9.969], [1.777, 6.034, 12.748], [8.499, 6.612, 10.39], [2.756, 3.814, 5.356], [6.211, 10.37, 5.961], [5.881, 9.323, 10.198], [10.495, 1.789, 7.596], [9.468, 9.701, 8.114], [2.093, 6.323, 5.951], [4.251, 1.66, 5.822], [7.018, 6.902, 9.735], [1.365, 2.272, 9.976], [7.746, 1.292, 17.231], [6.706, 8.83, 6.281], [8.045, 3.649, 5.977], [1.909, 9.623, 11.015], [7.385, 3.061, 19.838], [3.29, 5.213, 5.939], [4.79, 1.616, 14.089], [0.53, 9.841, 10.192], [4.604, 6.886, 9.046], [2.697, 1.839, 10.844], [5.638, 4.069, 9.129], [6.428, 0.219, 12.348], [8.37, 6.311, 11.932], [1.117, 7.121, 6.99], [6.807, 0.085, 10.799], [1.428, 1.684, 5.396], [7.371, 4.934, 5.148], [9.78, 4.975, 8.242], [3.276, 5.735, 12.15], [6.162, 5.963, 5.638], [6.855, 2.518, 6.0], [9.676, 9.382, 6.544], [8.59, 4.231, 7.417], [10.389, 1.69, 5.964], [5.973, 8.018, 9.274], [3.717, 4.89, 7.469], [0.492, 8.458, 6.298], [6.218, 1.552, 13.292], [9.168, 5.307, 9.68], [5.444, 2.423, 9.408], [8.417, 3.949, 15.091], [3.829, 9.463, 23.594], [5.393, 7.248, 16.151], [0.295, 6.123, 19.925], [10.456, 1.016, 16.811], [2.08, 3.063, 23.164], [2.081, 8.312, 23.162], [8.933, 7.136, 16.266], [7.332, 7.022, 23.53], [10.175, 8.169, 17.446], [3.83, 5.648, 22.064], [5.581, 8.311, 23.162], [1.682, 3.221, 18.09], [3.954, 0.604, 19.915], [10.588, 6.511, 15.178], [7.112, 5.69, 19.967], [0.334, 0.398, 22.063], [2.014, 6.14, 17.66], [7.07, 6.818, 15.146], [0.328, 4.213, 23.588], [5.579, 9.778, 21.774], [2.326, 1.906, 19.479], [5.61, 2.052, 19.47], [5.669, 7.176, 19.477], [9.378, 7.607, 19.541], [5.854, 2.138, 16.131], [0.587, 8.705, 19.841], [0.331, 7.024, 23.53], [3.832, 1.773, 23.536], [2.081, 4.527, 21.772], [8.848, 0.554, 15.539], [0.56, 9.95, 18.173], [9.083, 9.782, 21.77], [2.083, 1.8, 21.582], [9.084, 7.053, 21.576], [9.08, 3.061, 23.157], [0.331, 9.465, 23.588], [8.913, 1.67, 19.436], [7.328, 4.212, 23.583], [5.577, 1.799, 21.576], [7.332, 1.772, 23.527], [7.663, 4.519, 18.412], [2.089, 7.156, 19.454], [5.58, 7.05, 21.579], [8.113, 9.212, 16.267], [5.579, 3.062, 23.157], [9.08, 4.53, 21.769], [9.086, 1.802, 21.574], [0.33, 5.647, 22.062], [2.083, 7.049, 21.579], [7.331, 0.395, 22.061], [0.412, 1.035, 19.806], [3.831, 4.214, 23.59], [3.937, 3.134, 19.52], [7.33, 5.647, 22.062], [3.831, 0.396, 22.068], [9.125, 10.153, 18.774], [6.03, 3.376, 17.775], [2.108, 8.594, 17.812], [7.405, 8.35, 19.6], [3.793, 5.922, 19.872], [2.083, 9.776, 21.77], [9.082, 8.314, 23.158], [7.106, 0.577, 19.885], [3.83, 7.022, 23.534], [0.331, 1.772, 23.534], [5.578, 4.528, 21.768], [9.411, 3.322, 18.408], [7.331, 9.463, 23.587], [6.537, 2.956, 12.6], [10.164, 8.085, 12.99], [5.344, 0.73, 17.669], [3.902, 8.687, 16.116], [5.732, 8.542, 17.763], [8.498, 6.446, 18.053], [6.542, 1.586, 10.24], [5.673, 6.021, 17.726], [3.807, 4.396, 12.952], [1.28, 8.901, 15.007], [3.867, 9.705, 18.053], [3.096, 2.943, 14.139], [2.319, 0.562, 17.973], [4.056, 2.997, 16.0], [10.313, 6.164, 13.252], [1.636, 9.712, 12.574], [6.422, 5.201, 13.106], [3.699, 4.57, 17.704], [2.179, 7.432, 16.073], [1.463, 3.438, 15.153], [7.231, 9.898, 18.096], [8.931, 4.758, 16.4], [3.925, 8.393, 19.556], [8.82, 4.775, 13.773], [10.742, 3.064, 16.731], [6.802, 3.799, 15.179], [9.938, 10.476, 13.997]]}, "notes_on_the_results": {"known_limit": "Where our DFT code holds a lanthanide's 4f shell in the core, it uses pslibrary's PAW files with an added f projector. That projector was set by agreement with VASP, so a repeat in VASP isn't wholly independent. "}, "run_times": ["melt and quench of 2 cells with the learned potential PET-MAD, 64 runs (167 atoms): 2,151 to 5,577 s each on 4 vCPUs (AMD EPYC, Intel Xeon).", "r²SCAN relaxation in our DFT code, 128 runs (167 atoms): 138 to 775 s each on 16 vCPUs (AMD EPYC, Intel Xeon).", "HSE06 single point in our DFT code, 4 runs (167 atoms): 468 to 963 s each on 16 vCPUs (AMD EPYC, Intel Xeon)."]}